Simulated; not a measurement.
{"formula": "Ni3Bi4", "space_group": "C2/m", "property": "optical response and colour of a metal", "method": {"name": "r²SCAN", "program": "dft", "known_error": "In our tests on 21 metals, its reflectance near 633 nm missed the measured one by 4 percentage points in the median, but by 19 to 28 in copper, TiN and AuAl₂, and in an earlier test by 38 in VN."}, "notes": ["The spectrum is that of independent particles, without local fields or spin–orbit coupling. The free electrons' damping isn't calculated, but taken as 0.1 eV. The transitions between bands are smeared by 0.1 eV, and their lifetimes, which would smooth peaks and dips, are left out.", "A reflectance is a flat surface's at normal incidence, and the colour is that of its mirror reflection in daylight. They and ε are means over polarisations. The film is free-standing and has that mean ε, and the sunlight is AM1.5G. The sphere is far smaller than the wavelength, and a value for a range is a mean over photon energy.", "The lowest plasmon is taken as the first energy at which ε₁ rises through zero with an ε₂ under 2, or under 5 if that zero is sharp. The strongest peak of energy loss can lie far higher. Over 8 eV ε₁ often grazes zero, so the plasmon can be many eV wide, and another zero could have counted. Its energy hasn't been tested against measurement."], "caution": "The crystal's structure or ground state is in some doubt; see the notes after the results.", "structure": {"cell": {"a": 12.878, "b": 4.038, "c": 6.937, "beta": 123.32}, "sites": [["Ni", "2a", 0, 0, 0], ["Ni", "4i", 0.2458, 0, 0.2422], ["Bi", "4i", 0.1305, 0, 0.7893], ["Bi", "4i", 0.3747, 0, 0.7035]], "relaxed_in": "r²SCAN", "starting_structure": "a calculated one from the Alexandria database"}, "values": {"unscreened_plasma_energy_of_free_electrons_eV": 5.1, "least_unscreened_plasma_energy_over_polarisations_eV": 3.92, "polarisation_of_plasmon_and_onset": "in the direction in which the crystal conducts best", "lowest_plasmon_eV": 16.03, "interband_onset_eV": null, "reflectance_percent": {"450 nm": 57, "550 nm": 60, "633 nm": 64, "650 nm": 65}, "permittivity_at_633_nm": {"ε1": -9.4, "ε2": 21}, "interband_ε2": {"0.5 eV": 98, "0.75 eV": 67, "1 eV": 52, "1.25 eV": 37, "1.5 eV": 26, "2 eV": 20, "3 eV": 16, "5 eV": 5.7}, "plasmonic_quality_−ε1/ε2_at_633_nm": 0.46, "colour_CIELAB": {"L*": 82, "a*": 2, "b*": 3, "C*": 4}, "sunlight_absorbed_by_an_opaque_piece_percent": 32, "daylight_through_a_10_nm_film_percent": 23, "width_of_hyperbolic_range_eV": 0.0, "absorption_of_a_small_sphere_in_water_um2_per_um3": {"400 to 700 nm": 14, "700 to 1350 nm": 3.8}, "mean_interband_ε2_from_800_to_2500_nm": 52}, "ground_state": {"method": "r²SCAN", "program": "dft", "energy_above_hull_meV_per_atom": 16, "magnetic_order": "none"}, "notes_on_the_results": {"notes": ["The free electrons' plasma energy is 5.10 eV (5.9 along b, 5.3 along c and 3.9 perpendicular to the bc plane). The plasmon is given for light polarised in the direction in which the crystal conducts best. With the transitions between bands, the lowest plasmon lies at 16.03 eV, where that polarisation's ε₁ rises through zero and ε₂, with the free electrons' part, is 0.61.", "For light polarised in the direction in which the crystal conducts best, the ε₂ of the transitions between bands is already over 1 at 0.3 eV, the lowest energy that is looked at, so no onset is given. A clear window, in which it stays under 1 just above the plasmon, is looked for only where the plasmon lies under 5 eV.", "At 633 nm, depending on the polarisation, the reflectance runs from 60 to 67%, a contrast of 7 points.", "The absorption of a small sphere of it in water has no strong, clear peak between 0.5 and 5 eV, but rises to 93 μm² per μm³ by 5 eV. The sphere's plasmon needs ε₁ near −3.5 and a small ε₂.", "From 2.44 eV to 2.86 eV, ε₁ is negative for one polarisation and positive for another. But to count as hyperbolic it has to be larger in size than ε₂ in both, and no such range is 0.05 eV wide. Within that stretch it comes nearest at 2.72 eV, where ε is −6.9 + 17i along b and 1.3 + 18i perpendicular to the bc plane.", "The remaining notes are on the crystal's structure and ground state.", "The crystal's relaxation moved far from the starting structure."]}, "run_times": {"this_property": ["r²SCAN single point with independent-particle optics (7 atoms, 384 k-points, 192-point k-mesh for the optics, 118 bands, k·p interpolation between the k-points): 4.8 min on 4 vCPUs (Intel Xeon)."]}}